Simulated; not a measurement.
{"step": "CH3C(CH2)(O)C(CH)CH2* → CH3C(CH)(O)C(CH)CH2* + H*", "face": "Ru(10-11)", "about": "Part of a network of reactions for the thermal atomic layer deposition of Ru on itself. The slab was cut from the crystal at rev-vdW-DF2's lattice (a = 2.711, c = 4.276 Å), and is 6.5 Å thick, with its lowest 50% of atoms held. In rev-vdW-DF2 its surface energy is 10% above that of the lowest face that was tried, (0001). In rev-vdW-DF2's tests of this slab with Cl, CO and an adatom, a finer k-mesh than the energies' moved an energy of adsorption by up to 0.02 eV (1.0%), a wider cell (where the site was the same) by 0.008 eV (0.4%), and more held layers by 0.09 eV (4.8%), where the percentages are of those energies' mean size.", "method": "Plane-wave PAW DFT in our DFT code. rev-vdW-DF2 made the structures and vibrations, from starts that learned potentials proposed, and r²SCAN+rVV10, optB88-vdW and RPBE are single points on those structures. optB88-vdW is close kin to rev-vdW-DF2, so their agreement shows little, and RPBE has no dispersion, so it binds large fragments too weakly. A star marks what is adsorbed. Each fragment is alone in its cell on a clean face, where a film that grows is crowded and rough. Energies are electronic, with no zero-point energy unless they say so. The slab is Ru56, with its lowest 28 atoms held, in a cell of 0.93 nm² by 25 Å, with a dipole correction. Its k-mesh is 2×2 shifted for structures and 3×3 for energies, which are extrapolated from a Gaussian smearing of 0.2 eV. Each energy had a search for lower electronic states. rev-vdW-DF2's also tested for a magnet, and the other methods have spin only where it found one. Wavenumbers are with the slab held still, so by the reduced mass the stretch of a bond to one of its atoms is too low, by up to about half where that atom is much the lighter. Reactants and products are each at their lowest found, and apart, from runs that aren't among those timed here. Atoms count as bonded within 1.22 times the sum of their covalent radii plus 0.1 Å, and hollows of different stacking aren't told apart.", "search": "The learned potential PET-MAD began 18 scans and 40 guesses with the bonds half made, and refined the lowest, which it also tried at 24 other places. Another learned potential climbed from 32 copies of the lowest tops. DFT tried 3 of the lowest paths, and a lower one may exist. Moves between sites and conformers are taken to be faster than the step. One calculator jumped between all these structures, which is the likely cause of any warning on its trajectory's energy.", "known_errors": ["Against 15 barriers of small molecules on Ru, Rh, Ir and NiAl, derived from measurements (three are those of functionals that match molecular beams, one of them RPBE), the mean absolute error was 0.41 eV (46% of the mean size) in rev-vdW-DF2, 0.50 (55%) in r²SCAN+rVV10, 0.35 (39%) in optB88-vdW and 0.16 (18%) in RPBE. On average rev-vdW-DF2 put the 7 from the gas 0.56 eV (77%) too low, the 5 splittings on the surface 0.29 eV (31%) too low and the 3 recombinations 0.28 eV (22%) too high. In rev-vdW-DF2, 29 differences between them of over 0.2 eV (0.87 on average) were 58% off, and 86% had the right sign. So rev-vdW-DF2 missed our pass mark (0.2 eV and 25%, with differences under 50% off and 85% right in sign). RPBE met it. Trends between faces are barely tested. No measured case had a halogen, a precursor or a large ligand, or was on Mo or a silicide.", "A random 162 steps were searched again on PET-MAD alone, about three times as hard and from another seed. In rev-vdW-DF2 its top was over 0.1 eV lower (about 14% of a typical barrier) in 24, and that much higher in 11. Only 10 of the lower ones were converged saddles that lead to the products, and those were at most 0.5 eV lower.", "As a test of the program alone, VASP made r²SCAN+rVV10 single points on the same structures for 1099 steps of smaller fragments without spin. Its barriers differed from our DFT code's by a mean 0.004 eV (0.6% of their mean size), and by at most 0.03."], "outcome": "The top is a saddle that was converged on DFT's forces, with a negative curvature along its mode. DFT relaxations from its two sides gave the structures before and after it. Those could stop at 0.05 eV/Å, so either may be a shelf and no true minimum.", "top_above_the_reactants_eV": {"rev-vdW-DF2": 0.65, "r²SCAN+rVV10": 0.67, "optB88-vdW": 0.69, "RPBE": 0.68, "range": "0.04 eV, 6% of their mean size (0.04 eV without RPBE)"}, "reaction_energy_eV": {"rev-vdW-DF2": 0.0, "r²SCAN+rVV10": -0.04, "optB88-vdW": 0.11, "RPBE": 0.14, "range": "0.18 eV, of values near zero (0.15 eV without RPBE)", "signs": "differ"}, "rates": {"about": "By transition-state theory, at kT/h over the highest in free energy of the top and the two sides, with no tunnelling, diffusion or count of equivalent paths. Where two fragments meet, a constant is per site, and is to be multiplied by both coverages. The adsorbate's atoms vibrate harmonically on a rigid slab, with imaginary modes and those under 50 cm⁻¹ raised to that, which understates the entropy of what is loosely bound.", "°C": [200, 300, 400], "forward": {"rev-vdW-DF2_zero_point_change_to_the_top_eV": -0.14, "rev-vdW-DF2_prefactor_over_the_top_at_300_°C_per_s": "8.5e+12", "log10_rate_constant_per_s": {"rev-vdW-DF2": [7.5, 8.5, 9.2], "r²SCAN+rVV10": [7.2, 8.2, 9.0], "optB88-vdW": [6.9, 8.0, 8.8], "RPBE": [7.1, 8.2, 8.9], "range": [0.6, 0.5, 0.4], "range_without_RPBE": [0.6, 0.5, 0.4]}}, "backward": {"rev-vdW-DF2_zero_point_change_to_the_top_eV": -0.01, "rev-vdW-DF2_prefactor_over_the_top_at_300_°C_per_s": "7.8e+12", "log10_rate_constant_per_s": {"rev-vdW-DF2": [6.1, 7.4, 8.2], "r²SCAN+rVV10": [5.3, 6.7, 7.6], "optB88-vdW": [6.7, 7.8, 8.6], "RPBE": [7.2, 8.2, 9.0], "range": [1.9, 1.5, 1.4], "range_without_RPBE": [1.4, 1.1, 1.0]}}}, "in_rev-vdW-DF2": {"apart": {"CH3C(CH2)(O)C(CH)CH2*": "C to 3 Ru; C to 1 Ru (×3); O to 2 Ru", "CH3C(CH)(O)C(CH)CH2*": "C to 2 Ru (×3); C to 1 Ru; O to 2 Ru", "H*": "H to 3 Ru"}, "along_the_path": {"before": {"eV_against_the_top_on_the_structures_mesh": -0.66, "parting_C8–H9_Å": 1.14, "bonded": "C to 3 Ru; C to 1 Ru (×3); O to 2 Ru"}, "top": {"eV_against_the_top_on_the_structures_mesh": 0.0, "parting_C8–H9_Å": 1.72, "bonded": "C to 3 Ru; C to 1 Ru (×2); C to 2 Ru; H to 1 Ru; O to 2 Ru"}, "after": {"eV_against_the_top_on_the_structures_mesh": -0.56, "parting_C8–H9_Å": 2.89, "bonded": "C to 3 Ru; C to 1 Ru (×2); C to 2 Ru; H to 2 Ru; O to 2 Ru"}}, "at_the_top": {"bonds_to_the_slab_Å": {"C1–Ru(s)": [2.04, 2.15, 2.44], "C3–Ru(s)": [2.1], "C4–Ru(s)": [2.24], "C8–Ru(s)": [2.05, 2.26], "H9–Ru(s)": [1.68], "O15–Ru(s)": [2.02, 2.13]}, "own_bonds_Å": {"C1–C3": 1.48, "C3–C4": 1.43, "C3–C7": 1.54, "C7–C8": 1.56, "C7–C11": 1.53, "C7–O15": 1.45}, "bader_charge_e": -1.26, "bader_charges_e": {"C1": -0.38, "C3": -0.08, "C4": -0.14, "C7": 0.47, "C8": -0.31, "C11": 0.03, "O15": -0.93}, "work_function_eV": {"clean": 5.2, "with_it": 4.39}, "d_band_centre_of_the_bonded_atoms_when_clean_eV": -1.38, "largest_move_of_a_slab_atom_Å": 0.22, "wavenumbers_cm-1": "884i 148 152 199 229 239 269 320 340 355 396 423 474 515 556 567 595 617 676 712 741 804 837 859 883 934 993 1018 1076 1091 1148 1203 1271 1343 1423 1428 1432 1758 2886 2917 2942 3012 3018 3022 3095", "structure_Å": "C1 0.00 0.00 1.60; H2 -0.92 0.05 2.22; C3 1.21 0.73 2.05; C4 1.05 2.13 2.29; H5 0.12 2.50 2.73; H6 1.95 2.73 2.49; C7 2.54 -0.04 2.17; C8 3.73 0.72 1.53; H9 4.86 -0.57 1.62; H10 4.16 1.43 2.26; C11 2.79 -0.41 3.63; H12 3.69 -1.04 3.71; H13 2.93 0.49 4.24; H14 1.94 -0.98 4.03; O15 2.31 -1.29 1.46; Ru(s) -1.61 0.06 -0.24; Ru(s) 0.58 -1.36 0.21; Ru(s) 0.62 1.50 0.18; Ru(s) 3.23 1.40 -0.34; Ru(s) 5.39 0.05 0.15; Ru(s) 3.17 -1.35 -0.36"}}, "run_times": ["a search for a fragment's poses with the learned potential PET-MAD (71 atoms): 582 s on 16 vCPUs (AMD EPYC).", "a search for a step's saddles with the learned potential PET-MAD (71 atoms): 1,033 s on 16 vCPUs (Intel Xeon).", "rev-vdW-DF2 search for a saddle and its ends in our DFT code, with the learned potential PET-MAD choosing the steps (71 atoms): 951 s on 16 vCPUs (Intel Xeon).", "rev-vdW-DF2 relaxation of a slab in our DFT code (56 atoms): 27 s on 16 vCPUs (AMD EPYC).", "rev-vdW-DF2 single point on a slab in our DFT code, with a search for lower electronic states, 3 runs (56 to 71 atoms): 19 to 611 s each on 16 vCPUs (AMD EPYC, Intel Xeon).", "r²SCAN+rVV10 single point on a slab in our DFT code, with a search for lower electronic states, 2 runs (56 to 71 atoms): 107 to 264 s each on 16 vCPUs (AMD EPYC, Intel Xeon).", "optB88-vdW single point on a slab in our DFT code, with a search for lower electronic states, 2 runs (56 to 71 atoms): 68 to 157 s each on 16 vCPUs (Intel Xeon).", "RPBE single point on a slab in our DFT code, with a search for lower electronic states, 2 runs (56 to 71 atoms): 29 to 138 s each on 16 vCPUs (AMD EPYC, Intel Xeon).", "searches for saddles and their ends with a learned potential, and not DFT (71 atoms): 15 s on one shared H100.", "rev-vdW-DF2 force constants of an adsorbate by finite differences in our DFT code, 3 runs (71 atoms): 374 to 787 s each on 16 vCPUs (AMD EPYC, Intel Xeon)."]}